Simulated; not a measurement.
{"formula": "BaAg5In7", "space_group": "Imm2", "property": "Bader charges", "method": {"name": "r²SCAN, with Bader's analysis of the density", "program": "our DFT code", "known_error": "In our tests on over 100 crystals, our DFT code's and VASP's mean charges of an element differed by 0.01 e in the median, and by about 0.3 e at most, in perchlorates, where our DFT code's match a calculation with all the electrons."}, "notes": ["Sites are numbered by element in the order of the structure's list, and are given only where an element's atoms differ by 0.05 e or more.", "A Bader charge is not an oxidation state: in a salt it's usually smaller, and in an alloy it also counts how the atoms share the space.", "Our own script averages the atoms' charges, and gives any maximum of the density on a bond between two like atoms of a non-metal or metalloid to those atoms.", "Electrons between the atoms, as in an electride, count as an atom's unless the density has a maximum there."], "values": {"mean_charges_e": {"Ba": 1.17, "Ag": -0.31, "In": 0.05}, "charges_of_unlike_sites_e": {"In1": -0.01, "In2": 0.08, "In3": 0.02, "In4": 0.07, "In5": 0.07}, "mean_basin_volumes_Å3": {"Ba": 26.8, "Ag": 20.8, "In": 23.6}}, "structure": {"cell": {"a": 5.878, "b": 10.063, "c": 9.997}, "sites": [["Ba", "2a", 0, 0, 0], ["Ag", "2b", 0, 0.5, 0.2757], ["Ag", "8e", 0.2482, 0.2471, 0.7485], ["In", "2a", 0, 0, 0.351], ["In", "2a", 0, 0, 0.6515], ["In", "2b", 0, 0.5, 0.7289], ["In", "4d", 0, 0.288, 0.4932], ["In", "4d", 0, 0.3495, 0.0085]], "relaxed_in": "r²SCAN", "starting_structure": "a calculated one from the Alexandria database"}, "ground_state": {"method": "r²SCAN", "program": "our DFT code", "energy_above_hull_meV_per_atom": 26, "magnetic_order": "none"}, "run_times": {"this_property": ["Our DFT code, r²SCAN single point with Bader charges (13 atoms, 320 k-points): 26 s on 16 vCPUs (AMD EPYC)."]}}